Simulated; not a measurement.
{"formula": "Rb2KNiF6", "space_group": "I4/mmm", "property": "band gap and magnetic moments under pressure", "method": {"name": "r²SCAN+U (U = 2.4 eV on Ni), from cells of slightly less and more volume with the shape and atoms relaxed, at 0 K", "program": "dft", "known_error": "In our tests of r²SCAN on nine mostly stiff crystals without moments, the gap's dE/d ln V was on average 1.0 eV from the measured one and its dE/dP 7 meV per GPa, though a soft crystal's error per GPa can be many times that, and those tests say nothing of a magnet's slopes."}, "notes": ["The remaining notes are on the crystal's structure and ground state.", "In our tests on five chlorides and bromides, the gap in r²SCAN with a U was up to 1.5 eV too narrow. We have tested no fluoride, whose gap may be several eV too narrow.", "r²SCAN+U can choose the wrong magnetic order, or give one to a crystal that really has none.", "With a U, an order of the d orbitals can distort a crystal far more than it really does."], "caution": "Some of these results are doubtful; see the notes after them.", "structure": {"cell": {"a": 6.234, "c": 8.538}, "sites": [["Rb", "4d", 0, 0.5, 0.25], ["K", "2a", 0, 0, 0], ["Ni", "2b", 0, 0, 0.5], ["F", "4e", 0, 0, 0.2912], ["F", "8h", 0.2823, 0.2823, 0]], "relaxed_in": "r²SCAN+U (U = 2.4 eV on Ni)", "starting_structure": "a calculated one from the Materials Project"}, "values": {"gap_slope_with_pressure_meV_per_GPa": 2.0, "gap_slope_with_log_volume_eV": -0.09, "least_direct_gap_slope_with_log_volume_eV": -0.23, "log_moment_slope_with_log_volume": 0.14, "hydrostatic_bulk_modulus_GPa": 43.7}, "ground_state": {"method": "r²SCAN+U", "program": "dft", "energy_above_hull_meV_per_atom": 0, "band_gap_eV": 1.15, "magnetic_order": "ferromagnetic", "kind_of_order_is_decided_in_this_method": false}, "notes_on_the_results": {"notes": ["With 2% less and more volume (steps of 0.02 in ln V), and the shape and atoms relaxed, in the same magnetic order, the pressure changes by +0.92 and −0.83 GPa, which is a bulk modulus of 43.7 GPa. Each 1% of volume changes a by 0.33% and c by 0.34%.", "The r²SCAN+U gap changes by +2 meV when squeezed and by −2 meV when stretched, so dE/d ln V is −0.09 eV and dE/dP is 2.0 meV per GPa.", "The least direct gap changes by +5 meV when squeezed and by −4 meV when stretched, so its dE/d ln V is −0.23 eV and its dE/dP is 5.2 meV per GPa.", "The integral of the spin density's size, which is 0.12 μB per atom, changes by −0.29% when squeezed and by +0.29% when stretched, so d ln m/d ln V is 0.14. The net moment doesn't change.", "Its elastic constants didn't settle whether the structure is mechanically stable, and these results are for it with its symmetry kept.", "A slope of under 1 eV in the volume is within the method's error, so even its sign is unsure.", "The remaining notes are on the crystal's structure and ground state.", "The crystal's relaxation began in space group Fm-3m with 10 atoms in the primitive cell, and didn't keep that symmetry.", "The magnetic order is undecided, since the lowest states are too close to rank with confidence."]}, "run_times": {"this_property": ["r²SCAN+U relaxation in a fixed cell, 5 runs (10 atoms, 6×6×6 k-mesh, spin-polarised): from 10 s (1 step) to 19 s (4 steps) on 16 vCPUs (AMD EPYC), summing to 72 s.", "r²SCAN+U single point with band energies, 3 runs (10 atoms, 6×6×6 k-mesh, bands at 38 k-points, spin-polarised): 21 to 22 s each on 4 vCPUs (AMD EPYC), summing to 64 s.", "Together these used 23 vCPU-minutes."]}}